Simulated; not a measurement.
{"formula": "Cu3GaAl2Se6", "space_group": "C2", "property": "Seebeck coefficient against doping and temperature", "of": {"carriers": "holes"}, "method": {"name": "Boltzmann equation at a constant relaxation time, on r²SCAN's bands with spin–orbit coupling", "program": "The DFT code and BoltzTraP2 26.3.1", "known_error": "In our only tests with gaps over 1 eV in r²SCAN, on three oxides and TiCoSb, whose gaps reach 2.2 eV, it fell short of all 14 measured coefficients, typically by a third. Our checks add no k-points between the lines that a note describes, so a value can occasionally be off by several times what they show, above all where many bands cross near an edge, as in a supercell."}, "notes": ["Each mass is that of one parabolic band with as many holes and the same conductivity or Seebeck coefficient.", "The values without an axis are for grains of all orientations side by side. In so low a symmetry the axes are the conductivity's principal ones, which are found anew at each doping and temperature.", "While one sign of carrier conducts, the coefficient depends on how the relaxation time changes with energy, and not on its length. The second set of values has scattering in proportion to the density of states, which in doped crystals missed measurements by more, nearly always falling short, and sometimes had the wrong sign.", "Doping only moves the Fermi level in the static crystal's bands, which is crude at 10²¹ per cm³. Phonon drag and polarons are left out, and whether the crystal can be so doped or so heated isn't calculated.", "The remaining notes are on the crystal's structure and ground state.", "r²SCAN puts Cu's and Ag's filled d levels too high, so such a compound's gap is typically 0.6 to 1.1 eV too narrow, and can close."], "caution": "Some of these results are doubtful; see the notes after them.", "values": {"net_doping_per_cm3": [1e+18, 1e+19, 1e+20, 1e+21], "seebeck_coefficient_microvolt_per_K": {"300 K": [498, 309, 164, 74], "600 K": [659, 462, 277, 131], "900 K": [716, 540, 346, 172]}, "seebeck_coefficient_with_scattering_by_density_of_states_microvolt_per_K": {"300 K": [381, 193, 61, 18], "600 K": [523, 327, 150, 42], "900 K": [146, 407, 224, 75]}, "seebeck_coefficient_by_axis_microvolt_per_K": {"best conducting": {"300 K": [471, 284, 153, 73], "600 K": [647, 451, 270, 126], "900 K": [710, 532, 339, 166]}, "second": {"300 K": [524, 333, 176, 75], "600 K": [671, 474, 286, 131], "900 K": [722, 546, 351, 174]}, "third": {"300 K": [517, 326, 165, 73], "600 K": [661, 464, 277, 137], "900 K": [719, 544, 350, 178]}}, "conductivity_over_relaxation_time_1e18_per_ohm_m_s": {"300 K": [0.033, 0.32, 2.8, 21], "600 K": [0.025, 0.24, 2.3, 19], "900 K": [0.02, 0.19, 1.9, 16]}, "conductivity_over_relaxation_time_by_axis_1e18_per_ohm_m_s": {"best conducting": {"300 K": [0.046, 0.43, 3.2, 24], "600 K": [0.029, 0.28, 2.6, 21], "900 K": [0.022, 0.21, 2.1, 17]}, "second": {"300 K": [0.028, 0.28, 2.7, 22], "600 K": [0.024, 0.24, 2.3, 20], "900 K": [0.02, 0.19, 1.9, 17]}, "third": {"300 K": [0.027, 0.27, 2.5, 17], "600 K": [0.021, 0.21, 2.0, 16], "900 K": [0.017, 0.17, 1.6, 14]}}, "undoped_seebeck_coefficient_microvolt_per_K": {"600 K": -692, "900 K": -472}, "undoped_seebeck_coefficient_with_scattering_by_density_of_states_microvolt_per_K": {"600 K": -920, "900 K": -598}, "undoped_seebeck_coefficient_by_axis_microvolt_per_K": {"best conducting": {"600 K": -659, "900 K": -459}, "second": {"600 K": -703, "900 K": -480}, "third": {"600 K": -717, "900 K": -478}}, "undoped_conductivity_over_relaxation_time_1e18_per_ohm_m_s": {"600 K": 9.4e-05, "900 K": 0.0068}, "undoped_conductivity_over_relaxation_time_by_axis_1e18_per_ohm_m_s": {"best conducting": {"600 K": 9.9e-05, "900 K": 0.0071}, "second": {"600 K": 9.5e-05, "900 K": 0.007}, "third": {"600 K": 8.9e-05, "900 K": 0.0064}}, "undoped_carriers_of_each_sign_per_cm3": {"600 K": 500000000000000.0, "900 K": 4.2e+16}, "fermi_level_below_the_valence_band_top_eV": {"300 K": [-0.08, -0.01, 0.07, 0.2], "600 K": [-0.24, -0.12, 0.01, 0.17], "900 K": [-0.44, -0.26, -0.08, 0.13]}, "conductivity_mass_in_electron_masses": {"300 K": [0.84, 0.87, 1.0, 1.3], "600 K": [1.1, 1.1, 1.2, 1.5], "900 K": [1.5, 1.5, 1.5, 1.8]}, "seebeck_mass_in_electron_masses": {"300 K": [1.0, 1.1, 1.5, 2.5], "600 K": [1.8, 1.8, 2.0, 2.5], "900 K": [2.2, 2.2, 2.3, 2.5]}, "highest_power_factor_over_relaxation_time_1e10_W_per_m_K2_s": {"300 K": 11, "600 K": 33, "900 K": 48}, "doping_at_that_power_factor_per_cm3": {"300 K": 1e+21, "600 K": 1e+21, "900 K": 1e+21}, "seebeck_coefficient_at_that_power_factor_microvolt_per_K": {"300 K": 74, "600 K": 131, "900 K": 172}, "with_a_coefficient_of_at_least_100_microvolt_per_K": {"highest_power_factor_over_relaxation_time_1e10_W_per_m_K2_s": {"300 K": 11}, "doping_at_that_power_factor_per_cm3": {"300 K": 4e+20}, "seebeck_coefficient_at_that_power_factor_microvolt_per_K": {"300 K": 101}}, "gap_of_these_bands_eV": 1.1}, "structure": {"cell": {"a": 7.919, "b": 11.061, "c": 12.521, "beta": 108.43}, "sites": [["Cu", "2a", 0, 0, 0], ["Cu", "2b", 0, 0.2517, 0.5], ["Cu", "4c", 0.1665, 0.5008, 0.3336], ["Cu", "4c", 0.1666, 0.75, 0.8328], ["Ga", "4c", 0.1668, 0.2505, 0.8337], ["Al", "2a", 0, 0.5005, 0], ["Al", "2b", 0, 0.7507, 0.5], ["Al", "4c", 0.1669, 1.0006, 0.3334], ["Se", "4c", 0.0822, 0.6245, 0.1665], ["Se", "4c", 0.0814, 0.8758, 0.6656], ["Se", "4c", 0.0834, 0.3765, 0.6662], ["Se", "4c", 0.0845, 0.1244, 0.1669], ["Se", "4c", 0.25, 0.3762, 0.0013], ["Se", "4c", 0.2495, 0.626, 0.5011]], "relaxed_in": "r²SCAN", "starting_structure": "a guess, made by putting other elements into another crystal's structure, and relaxing or resizing it with learned potentials"}, "ground_state": {"method": "r²SCAN", "program": "dft", "energy_above_hull_meV_per_atom": 1, "magnetic_order": "none"}, "notes_on_the_results": {"notes": ["The undoped crystal's own electrons and holes change the coefficient by 10 μV/K or more up to 10¹⁸ per cm³ at 900 K, and the second set's often at heavier doping and lower temperature too. Those values hang on the gap, and on giving electrons and holes the same relaxation time. r²SCAN usually makes a gap too narrow. HSE06 gives these bands a gap of 1.87 eV.", "The bands have a gap of 1.10 eV, against a gap of 1.12 eV without spin–orbit coupling.", "Within 0.3 eV of their top, the valence bands have maxima at Γ (one valley), at Γ (one valley, 0.11 eV lower), at Γ (one valley, 0.20 eV lower), at a point near k = (0.13, 0.37, −0.56) (4 valleys, in one spin–orbit branch, 0.21 eV lower) and further off at other points. Here k is in the reciprocal axes of the conventional cell. Valleys with a barrier of under 15 meV between them count as one. Where the coupling parts the spins, a valley that is named for a point may lie beside it. Where two bands cross, the interpolation can make the crossing look like a valley.", "The sums count the calculated bands' states within 1.2 eV of the band edges, with BoltzTraP2's limit on the Fermi function's argument (fd._FD_XMAX) set to 60. For the second set, our script finds the mean squared velocity at each energy in bins of 0.005 meV, on up to eight randomly shifted k-meshes.", "BoltzTraP2 interpolated the bands from 1,823 k-points that symmetry leaves distinct, and misses further points near the edges by about 1 meV. The crystal's lattice planes lie up to 11.9 Å apart, so each k-point near a band edge was put on a line of 16 across the zone, at right angles to those planes. As a check, the sums were repeated with lines of half as many, and with a Fourier series that is smoother from one line to the next, each time with other random shifts. That changes the given tables of Seebeck coefficients and conductivities by 3% or less, with a coefficient's size taken as at least 86 μV/K and at most 500.", "The undoped values hang on the gap, and the coefficient above all on the assumption that electrons and holes have the same relaxation time. At 600 and 900 K they hold only for a perfect crystal, since a real one's defects can outnumber so few carriers. At 300 K so few carriers cross the gap that they aren't given.", "The highest power factor is sought among the dopings of 10¹⁷ to 10²¹ per cm³ that give the coefficient the carriers' own sign, and leave the Fermi level within 0.5 eV of the gap. At 300, 600 and 900 K it is still rising at one of those limits. At 300 K its coefficient is under 100 μV/K in size, so the carriers' own conduction of heat would leave a poor thermoelectric."]}, "run_times": {"this_property": ["r²SCAN+SOC single point with band energies, 4 runs (24 atoms, 24 k-points): from 79 s (bands at 18 k-points) to 7.4 min (bands at 99 k-points) on 16 vCPUs (Intel Xeon), summing to 17 min.", "r²SCAN+SOC single point with band energies, 14 runs (24 atoms, 24 k-points): from 5.3 min (bands at 115 k-points) to 24 min (bands at 116 k-points) on 16 vCPUs (Intel Xeon), summing to 3.0 h.", "BoltzTraP2, band interpolation and Boltzmann transport, 3 runs (24 atoms, 34 bands): from 60 s to 80 s (both of those: 1,823 irreducible k-points) on 4 vCPUs (AMD EPYC), summing to 3.4 min.", "BoltzTraP2, band interpolation and search for valleys (24 atoms, 34 bands, 213 irreducible k-points): 10 s on 4 vCPUs (AMD EPYC).", "Together these used 52 vCPU-hours."]}}